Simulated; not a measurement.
{"formula": "BaAgAuGeS4", "space_group": "C2", "property": "Bader charges", "method": {"name": "r²SCAN+rVV10, with Bader's analysis of the density", "program": "our DFT code", "known_error": "In our tests on over 100 crystals, our DFT code's and VASP's mean charges of an element differed by 0.01 e in the median, and by about 0.3 e at most, in perchlorates, where our DFT code's match a calculation with all the electrons."}, "notes": ["Sites are numbered by element in the order of the structure's list, and are given only where an element's atoms differ by 0.05 e or more.", "A Bader charge is not an oxidation state: in a salt it's usually smaller, and in an alloy it also counts how the atoms share the space.", "Our own script averages the atoms' charges, and gives any maximum of the density on a bond between two like atoms of a non-metal or metalloid to those atoms.", "The values leave out spin–orbit coupling.", "The remaining notes are on the crystal's structure and ground state.", "r²SCAN+rVV10 puts Cu's and Ag's filled d levels too high, so such a compound's gap is typically 0.6 to 1.1 eV too narrow, and can close."], "structure": {"cell": {"a": 9.522, "b": 8.074, "c": 6.59, "beta": 130.75}, "sites": [["Ag", "2a", 0, 0, 0], ["Ba", "2b", 0, 0.3073, 0.5], ["Au", "2a", 0, 0.6407, 0], ["Ge", "2b", 0, 0.8124, 0.5], ["S", "4c", 0.1765, 0.6514, 0.8682], ["S", "4c", 0.1816, 0.9718, 0.486]], "relaxed_in": "r²SCAN+rVV10", "starting_structure": "a calculated one from the Open Quantum Materials Database"}, "values": {"mean_charges_e": {"Ag": 0.39, "Ba": 1.54, "Au": 0.09, "Ge": 1.41, "S": -0.86}, "charges_of_unlike_sites_e": {"S1": -0.81, "S2": -0.91}, "mean_basin_volumes_Å3": {"Ag": 21.3, "Ba": 26.9, "Au": 24.9, "Ge": 12.6, "S": 26.6}}, "ground_state": {"method": "r²SCAN+rVV10", "program": "our DFT code", "energy_above_hull_meV_per_atom": 10, "magnetic_order": "none"}, "run_times": {"this_property": ["Our DFT code, r²SCAN+rVV10 single point with Bader charges (8 atoms, 6×6×6 k-mesh): 39 s on 4 vCPUs (AMD EPYC)."]}}